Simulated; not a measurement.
{"material": "amorphous SiO₂/largely crystalline HfO₂ with an oxide layer of 75% La and 25% Tc", "family": "dipole layers between amorphous silica and largely crystalline hafnia", "design": {"dopant": "La", "codopant": "Tc", "share": 25}, "added_cations_1e14_per_cm2": {"La": 5.44, "Tc": 1.81}, "method": "Learned potentials made this structure. NEP89 quenched the two films, and PET-MAD relaxed them, and then, with every mass set to 25 u, melted the middle of the stack at 5000 K, held it at 3200 K for 4.5 ps, cooled it to 1400 K in 9 ps and then to 100 K, and relaxed it. r²SCAN at 500 eV (PAW, Γ point, dipole correction) then relaxed it for up to 12 steps, towards 0.12 eV/Å. Atoms tagged 0 stayed where the potentials put them, and those tagged 2 moved as one body. The undoped stacks' and crystalline oxides' values were calculated beforehand in the DFT code, with the same PAW files. A threshold shift is the vacuum step of a blank, which is the same stack with a layer of HfO₂, less this stack's. In trials with Tc alone, no chain of bonds joined the silica to the hafnia in 8 of 11 cells. The shift of such a cell is that of two separate faces with the oxide between them, and not of a bonded gate stack.", "check_against_measurements": "This method missed its check: for six elements, differences between mean shifts were 0.32 V off, where 0.25 was allowed and predicting no change gives 0.44. That supports a large change's direction, and not its size. The other quantities are unchecked. No measured shift was compared for Tc.", "limits": "There is no silicon channel, gate metal or fixed charge, and the layer was put at the interface by hand. The potentials have no explicit long-range electrostatics. PET-MAD's energies favour large dipoles more than r²SCAN's do, so it probably exaggerates differences between layers. The slab's free faces can set its gap. The melt's height is fixed by an assumed volume for each oxide, which the added thickness mostly repeats.", "note": "This is one small glass. Its step scatters from glass to glass by 0.6 to 1.2 V, depending on the layer, so only the mean of many is a prediction. A state's shares are as the DFT code divides it among the atoms, and another division would give other shares.", "zero_of_the_shifts": "The blank only adds HfO₂ to HfO₂, which should shift nothing, yet its vacuum step lies 0.26 ± 0.05 V from that of the stack with no layer, for an unknown cause. So the zero of these shifts is unsure by about that much, and those from the blank were mostly more negative than the measured ones.", "threshold_shift_of_all_cells_V": {"mean": -0.511, "standard_error": 0.071, "cells": 113, "mean_from_the_stack_with_no_layer": -0.247}, "r2SCAN": {"vacuum_step_hafnia_less_silica_eV": -0.844, "slab_gap_eV": 1.489, "highest_filled_state_shares": {"Si": 0.0, "O": 0.95, "Hf": 0.05, "La": 0.0, "Tc": 0.0}, "lowest_empty_state_shares": {"Si": 0.0, "O": 0.49, "Hf": 0.02, "La": 0.01, "Tc": 0.47}, "threshold_shift_V": -0.665, "largest_force_left_eV_per_angstrom": 0.051, "dopants": {"La": {"effective_coordination_number": 5.31, "oxygen_bond_angstrom": 2.414, "share_of_its_oxygens_on_Si": 0.38, "share_of_its_oxygens_on_Hf": 0.54}, "Tc": {"effective_coordination_number": 4.82, "oxygen_bond_angstrom": 1.806, "share_of_its_oxygens_on_Si": 0.0, "share_of_its_oxygens_on_Hf": 0.64}}, "Si_O_Si_bridges": 44, "oxygens_on_one_Si": 8, "O_O_bonds": 0}, "structure_from_the_learned_potentials": {"cell_angstrom": [10.5, 10.5, 30.0], "elements": "Si O O O O O O Si O Si O O Si O Si Si O O O O O O O Si O Si Si Si O Si O O Si O Si O O O Si Si O O O O O O Si Si O O O O O O Si Si O O O O O Si Si O O O O Si O Si O Si O Hf Hf O Hf Hf Hf O O Hf Hf O O Hf Hf O Hf O O O O O O O Hf O Hf Hf O O O Hf O O O O O O Hf O O Hf O O O Hf O O O Hf O O O Hf O Hf O O O O O O O Hf Hf O Hf Hf O O O O O La O O O O Tc O La La O La O O O O O La O La O O O Tc", "tags": "000101010101000101100110101010011100000101101001111000110010110010111110122221212221221211212122211112212211221111111222222112211121212112212111111111111111111111111111", "positions_angstrom": [[4.192, 7.309, 6.233], [10.113, 2.678, 6.909], [5.676, 0.878, 5.111], [5.192, 4.849, 11.556], [7.445, 2.252, 6.616], [4.991, 7.495, 13.16], [2.158, 2.069, 6.388], [5.729, 8.071, 11.847], [2.629, 6.923, 6.005], [2.045, 2.405, 12.657], [1.363, 6.406, 8.334], [2.672, 5.407, 10.524], [7.486, 5.762, 8.567], [6.693, 7.176, 8.454], [5.198, 10.013, 5.93], [8.07, 0.362, 9.659], [8.448, 8.192, 6.366], [7.52, 5.046, 10.047], [10.298, 8.309, 12.945], [10.499, 6.681, 5.966], [5.989, 3.708, 5.243], [3.942, 3.241, 9.845], [1.274, 7.652, 10.686], [3.377, 1.341, 7.183], [2.371, 8.89, 12.746], [1.363, 6.176, 6.706], [2.496, 9.929, 14.018], [5.959, 2.256, 5.993], [6.379, 9.48, 12.325], [1.162, 3.162, 7.069], [6.44, 9.789, 6.951], [9.689, 5.479, 13.59], [1.334, 6.185, 9.986], [8.573, 0.218, 11.223], [8.837, 1.728, 7.214], [5.156, 6.067, 5.874], [8.263, 9.516, 8.77], [6.666, 4.734, 7.613], [5.213, 7.354, 9.071], [0.401, 5.121, 12.523], [4.788, 8.552, 5.327], [6.658, 1.566, 12.702], [4.848, 5.775, 9.282], [4.737, 2.256, 7.093], [6.498, 0.558, 10.133], [1.644, 3.34, 8.625], [6.424, 5.077, 6.019], [6.977, 0.387, 11.715], [6.879, 7.007, 11.438], [3.396, 3.125, 13.144], [0.875, 3.593, 12.924], [8.926, 6.031, 7.884], [8.643, 1.626, 8.821], [3.774, 10.405, 6.599], [8.087, 5.662, 14.091], [6.754, 5.393, 11.451], [4.245, 7.67, 7.831], [7.83, 5.786, 5.519], [4.94, 8.232, 10.404], [1.404, 4.589, 6.383], [1.532, 6.286, 12.904], [1.192, 7.867, 12.32], [8.938, 6.659, 6.373], [8.978, 0.225, 6.601], [1.978, 0.959, 13.466], [2.813, 1.052, 8.68], [0.185, 5.326, 10.89], [2.564, 2.394, 9.603], [1.941, 2.062, 11.053], [4.139, 4.775, 10.298], [8.027, 4.921, 15.516], [8.029, 9.513, 7.159], [0.695, 6.575, 20.387], [9.574, 1.566, 24.462], [4.327, 9.399, 23.361], [0.828, 7.96, 24.886], [6.076, 1.564, 24.463], [3.302, 2.732, 20.03], [9.574, 6.815, 24.461], [8.606, 8.91, 18.495], [2.576, 8.283, 23.069], [7.824, 9.402, 23.365], [2.576, 6.812, 24.458], [1.623, 1.71, 20.792], [0.822, 5.52, 24.828], [0.826, 4.149, 23.36], [9.648, 5.217, 20.358], [7.82, 5.522, 24.835], [2.34, 10.309, 20.65], [9.878, 0.493, 19.604], [7.827, 2.714, 24.888], [7.469, 1.286, 18.704], [6.076, 3.035, 23.073], [9.564, 3.009, 19.443], [7.827, 7.964, 24.889], [4.325, 7.961, 24.887], [7.824, 4.152, 23.363], [0.681, 9.393, 21.253], [8.147, 6.956, 18.009], [4.561, 8.465, 19.539], [8.017, 1.864, 21.324], [2.576, 3.032, 23.068], [4.324, 2.711, 24.887], [7.158, 10.1, 17.446], [7.821, 0.273, 24.837], [9.564, 0.313, 22.878], [5.138, 3.853, 15.323], [4.292, 4.464, 21.04], [0.828, 2.711, 24.886], [2.571, 0.308, 22.876], [2.483, 5.765, 20.439], [4.054, 9.776, 17.317], [4.136, 9.492, 21.204], [5.806, 8.305, 14.975], [6.672, 5.458, 18.66], [3.01, 1.599, 16.123], [7.849, 4.58, 21.209], [0.826, 9.399, 23.36], [9.574, 8.287, 23.073], [6.071, 0.312, 22.877], [0.822, 0.27, 24.83], [4.326, 4.15, 23.36], [2.572, 5.558, 22.876], [0.479, 3.976, 21.326], [9.612, 7.195, 16.491], [6.076, 6.812, 24.462], [6.07, 5.561, 22.875], [6.115, 5.429, 20.634], [4.31, 7.242, 15.753], [8.563, 7.013, 20.113], [4.326, 0.27, 24.832], [2.213, 4.262, 19.29], [6.077, 8.286, 23.074], [4.838, 1.73, 20.795], [9.563, 5.562, 22.876], [6.573, 0.771, 20.64], [9.991, 2.023, 21.129], [9.575, 3.037, 23.073], [2.576, 1.563, 24.46], [9.369, 8.866, 20.362], [4.325, 5.519, 24.832], [0.679, 1.916, 17.568], [5.644, 7.272, 20.645], [3.538, 6.699, 19.055], [5.943, 9.865, 19.109], [6.521, 3.635, 17.146], [7.806, 9.58, 21.241], [7.547, 7.205, 14.307], [7.343, 4.878, 12.86], [4.491, 2.685, 18.272], [3.974, 1.069, 17.378], [9.464, 5.355, 18.342], [3.702, 5.397, 14.349], [5.058, 1.763, 14.225], [2.942, 0.954, 18.902], [10.37, 4.834, 16.338], [2.533, 8.978, 19.188], [7.06, 9.864, 15.335], [9.131, 0.283, 16.926], [6.65, 8.009, 17.01], [8.799, 2.869, 16.999], [2.407, 7.766, 16.951], [1.94, 5.728, 15.886], [9.458, 8.888, 14.942], [4.092, 9.991, 14.411], [5.697, 1.166, 16.661], [1.528, 9.362, 15.208], [9.594, 1.654, 18.071]]}, "structure_after_r2SCAN": {"cell_angstrom": [10.5, 10.5, 30.0], "elements": "Si O O O O O O Si O Si O O Si O Si Si O O O O O O O Si O Si Si Si O Si O O Si O Si O O O Si Si O O O O O O Si Si O O O O O O Si Si O O O O O Si Si O O O O Si O Si O Si O Hf Hf O Hf Hf Hf O O Hf Hf O O Hf Hf O Hf O O O O O O O Hf O Hf Hf O O O Hf O O O O O O Hf O O Hf O O O Hf O O O Hf O O O Hf O Hf O O O O O O O Hf Hf O Hf Hf O O O O O La O O O O Tc O La La O La O O O O O La O La O O O Tc", "tags": "000101010101000101100110101010011100000101101001111000110010110010111110122221212221221211212122211112212211221111111222222112211121212112212111111111111111111111111111", "positions_angstrom": [[4.192, 7.309, 6.233], [10.113, 2.678, 6.909], [5.676, 0.878, 5.111], [5.234, 4.874, 11.573], [7.445, 2.252, 6.616], [4.938, 7.637, 13.029], [2.158, 2.069, 6.388], [5.701, 8.193, 11.735], [2.629, 6.923, 6.005], [1.96, 2.69, 12.555], [1.363, 6.406, 8.334], [2.664, 5.4, 10.537], [7.486, 5.762, 8.567], [6.693, 7.176, 8.454], [5.198, 10.013, 5.93], [8.074, 0.361, 9.64], [8.448, 8.192, 6.366], [7.54, 5.081, 10.061], [10.359, 8.571, 12.611], [10.499, 6.681, 5.966], [5.989, 3.708, 5.243], [3.955, 3.238, 9.869], [1.483, 7.788, 10.534], [3.377, 1.341, 7.183], [2.437, 9.175, 12.543], [1.363, 6.176, 6.706], [2.551, 10.226, 13.806], [5.959, 2.256, 5.993], [6.309, 9.606, 12.277], [1.162, 3.162, 7.069], [6.44, 9.789, 6.951], [9.689, 5.814, 13.532], [1.396, 6.274, 9.958], [8.557, 0.225, 11.206], [8.837, 1.728, 7.214], [5.156, 6.067, 5.874], [8.263, 9.516, 8.77], [6.666, 4.734, 7.613], [5.213, 7.354, 9.071], [0.384, 5.403, 12.467], [4.788, 8.552, 5.327], [6.737, 1.747, 12.537], [4.843, 5.788, 9.322], [4.737, 2.256, 7.093], [6.497, 0.587, 10.068], [1.644, 3.34, 8.625], [6.424, 5.077, 6.019], [6.967, 0.481, 11.651], [6.833, 7.117, 11.311], [3.298, 3.489, 12.92], [0.776, 3.848, 12.879], [8.926, 6.031, 7.884], [8.643, 1.626, 8.821], [3.774, 10.405, 6.599], [8.086, 6.11, 14.003], [6.764, 5.5, 11.434], [4.245, 7.67, 7.831], [7.83, 5.786, 5.519], [4.905, 8.34, 10.316], [1.404, 4.589, 6.383], [1.551, 6.544, 12.81], [1.292, 8.108, 12.128], [8.938, 6.659, 6.373], [8.978, 0.225, 6.601], [1.993, 1.251, 13.357], [2.813, 1.052, 8.68], [0.161, 5.565, 10.845], [2.565, 2.412, 9.586], [1.826, 2.213, 10.998], [4.142, 4.774, 10.338], [8.003, 5.588, 15.523], [8.029, 9.513, 7.159], [0.781, 7.083, 19.896], [9.655, 2.056, 23.958], [4.408, 9.889, 22.857], [0.909, 8.45, 24.382], [6.156, 2.054, 23.959], [3.368, 3.208, 19.561], [9.655, 7.305, 23.957], [8.663, 9.336, 18.017], [2.657, 8.772, 22.565], [7.905, 9.892, 22.86], [2.657, 7.302, 23.954], [1.67, 2.164, 20.304], [0.903, 6.009, 24.324], [0.906, 4.638, 22.856], [9.72, 5.736, 19.938], [7.901, 6.012, 24.33], [2.439, 10.771, 20.209], [9.965, 0.929, 19.096], [7.907, 3.204, 24.384], [7.605, 1.787, 18.182], [6.157, 3.524, 22.569], [9.673, 3.434, 18.912], [7.908, 8.453, 24.385], [4.406, 8.45, 24.383], [7.905, 4.642, 22.858], [0.758, 9.877, 20.76], [8.189, 7.344, 17.525], [4.678, 8.94, 19.009], [8.083, 2.357, 20.804], [2.656, 3.522, 22.563], [4.404, 3.201, 24.383], [7.27, 10.546, 17.054], [7.902, 0.762, 24.333], [9.644, 0.802, 22.373], [5.252, 4.201, 15.017], [4.369, 4.944, 20.583], [0.909, 3.2, 24.382], [2.652, 0.798, 22.372], [2.541, 6.212, 20.044], [4.062, 10.15, 16.916], [4.252, 9.926, 20.706], [5.718, 8.749, 14.723], [6.733, 5.878, 18.226], [3.121, 1.978, 15.746], [7.91, 5.068, 20.715], [0.907, 9.888, 22.856], [9.655, 8.776, 22.569], [6.152, 0.801, 22.373], [0.903, 0.759, 24.326], [4.406, 4.639, 22.856], [2.653, 6.048, 22.371], [0.564, 4.464, 20.826], [9.753, 7.668, 16.127], [6.157, 7.302, 23.958], [6.15, 6.051, 22.371], [6.179, 5.966, 20.169], [4.241, 7.692, 15.545], [8.64, 7.487, 19.638], [4.407, 0.759, 24.328], [2.302, 4.738, 18.839], [6.157, 8.775, 22.569], [4.855, 2.195, 20.403], [9.644, 6.052, 22.372], [6.602, 1.258, 20.236], [10.058, 2.494, 20.624], [9.656, 3.526, 22.569], [2.656, 2.052, 23.956], [9.443, 9.327, 19.881], [4.406, 6.008, 24.327], [0.766, 2.448, 17.057], [5.901, 7.846, 20.053], [3.65, 7.152, 18.738], [5.918, 10.529, 18.626], [6.638, 3.986, 16.871], [7.883, 10.075, 20.733], [7.548, 7.642, 14.036], [7.372, 5.144, 12.883], [4.563, 3.093, 17.85], [4.09, 1.417, 17.006], [9.513, 5.779, 17.942], [3.745, 5.748, 14.22], [5.046, 2.212, 13.894], [3.005, 1.378, 18.468], [10.475, 5.1, 16.029], [2.599, 9.427, 18.741], [7.123, 10.252, 15.02], [9.3, 0.664, 16.478], [6.562, 8.484, 16.748], [8.89, 3.236, 16.43], [2.249, 8.107, 16.703], [1.991, 6.008, 15.705], [9.489, 9.295, 14.549], [4.159, 10.3, 14.143], [5.754, 1.565, 16.232], [1.566, 9.669, 14.97], [9.683, 2.065, 17.566]]}, "run_times": ["melt and quench of 2 cells with the learned potential PET-MAD, 64 runs (168 atoms): 2,134 to 11,784 s each on 4 vCPUs (AMD EPYC, Intel Xeon).", "r²SCAN relaxation, 128 runs (168 atoms): 155 to 1,141 s each on 16 vCPUs (AMD EPYC, Intel Xeon).", "HSE06 single point, 4 runs (168 atoms): 984 to 2,833 s each on 16 vCPUs (AMD EPYC, Intel Xeon)."]}